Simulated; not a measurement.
{"formula": "CrFeRu2", "space_group": "Amm2", "property": "altermagnetism and spin splitting", "method": {"name": "r²SCAN", "program": "dft", "known_error": "Its classing of a given order agreed with a second analysis for all 137 antiferromagnets in our tests, so it is as sure as the calculated order and structure."}, "notes": ["In the calculated order, spins are opposed in all of the Cr–Fe pairs at 2.38 Å and in all of the Cr–Cr pairs at 2.65 Å. The real crystal's pattern can be another.", "The remaining notes are on the crystal's structure and ground state.", "r²SCAN puts the magnetic metals Cr, Fe and Co too low in energy beside many of their compounds, so one that has been made can seem unstable, most of all where that element is among its competing phases.", "r²SCAN can give a metal moments that are too large, or that the real one lacks, and can choose the wrong order."], "caution": "The crystal's structure or ground state is in some doubt; see the notes after the results.", "values": {"is_altermagnet": false, "largest_spin_moment_within_a_sphere_μB": 2.71}, "structure": {"cell": {"a": 4.035, "b": 2.648, "c": 9.687}, "sites": [["Cr", "2a", 0, 0, 0], ["Fe", "2b", 0.5, 0, 0.1297], ["Ru", "2a", 0, 0, 0.7432], ["Ru", "2b", 0.5, 0, 0.3894]], "relaxed_in": "r²SCAN", "starting_structure": "a calculated one from the Alexandria database"}, "ground_state": {"method": "r²SCAN", "program": "dft", "energy_above_hull_meV_per_atom": 166, "magnetic_order": "antiferromagnetic"}, "notes_on_the_results": {"notes": ["It isn't an altermagnet, since a translation takes one spin's atoms to the other's, which makes the two spins' bands the same at every k-point. None of the orders that were searched is one.", "The remaining notes are on the crystal's structure and ground state.", "Another structure of this formula, one built by analogy in space group Fm-3m, lies 57 meV per atom below the crystal.", "In its magnetic order, a distortion strains the crystal by up to 0.7% and shifts atoms by up to 0.02 Å, which is averaged out in the structure that is given."]}}